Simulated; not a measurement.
{"material": "amorphous Si₅₆Zr₂₄Al₂₀ oxynitride with 50% N", "nominal_atomic_percent": {"Al": 7.94, "N": 30.16, "O": 30.16, "Si": 22.22, "Zr": 9.52}, "how_its_cells_were_made": "The learned potential PET-MAD-S 1.6 cooled 6 melts of about 99 atoms (starting temperature 3900 to 4200 K) at 85 to 92 K/ps, with its pressure corrected to DFT's, to 45% of their starting temperature, and then to 300 K in a few ps. VASP, in r²SCAN+rVV10 without spin, then relaxed each glass's atoms and volume at 0 K. Springs kept the hot anions from pairing. So fast a quench leaves more disorder than a real glass has, and the composition may really crystallise or unmix.", "cell": "Number 1 of 6. One cell's values scatter about the glass's.", "atoms_in_the_cell": {"Al": 8, "N": 30, "O": 29, "Si": 22, "Zr": 9}, "structure": {"method": "A learned potential's quench, last relaxed in r²SCAN+rVV10 by our DFT code.", "cubic_cell_side_angstrom": 10.47, "positions_angstrom": {"Al": [[5.51, 1.65, 8.74], [0.74, 9.52, 9.55], [5.52, 0.24, 5.75], [3.06, 3.87, 9.1], [8.71, 4.14, 4.12], [2.77, 9.25, 1.1], [0.64, 4.04, 6.28], [3.28, 7.18, 9.47]], "N": [[1.75, 3.97, 10.44], [0.57, 2.37, 1.94], [9.1, 8.61, 5.57], [2.29, 4.84, 5.73], [7.35, 0.22, 5.3], [4.68, 10.38, 9.07], [2.16, 8.45, 10.11], [9.1, 0.27, 2.14], [3.49, 2.02, 2.09], [7.58, 4.71, 2.67], [7.29, 2.13, 8.76], [2.29, 1.07, 4.01], [10.18, 5.09, 1.37], [4.35, 2.73, 9.76], [4.6, 6.49, 6.27], [10.03, 6.04, 6.88], [7.42, 4.48, 0.1], [8.1, 5.65, 5.11], [2.2, 4.77, 2.61], [4.25, 6.58, 3.19], [3.66, 8.64, 4.74], [5.61, 1.71, 6.82], [0.12, 8.7, 7.98], [7.24, 9.27, 3.12], [4.85, 4.41, 1.5], [5.15, 0.46, 3.86], [9.46, 0.67, 7.24], [9.7, 3.45, 9.21], [0.37, 6.24, 9.46], [0.04, 4.57, 4.44]], "O": [[3.22, 8.49, 7.61], [10.19, 8.62, 0.34], [4.15, 2.83, 4.73], [3.09, 6.31, 0.63], [4.09, 3.86, 7.26], [1.76, 0.11, 1.42], [1.15, 2.14, 6.3], [10.35, 0.73, 10.11], [5.12, 7.63, 9.59], [9.7, 7.49, 2.71], [1.35, 3.85, 8.04], [7.36, 5.25, 7.81], [6.09, 4.11, 5.6], [3.19, 5.69, 8.45], [8.15, 2.5, 4.36], [1.53, 6.79, 4.3], [1.87, 0.3, 8.63], [3.23, 0.45, 6.53], [5.41, 9.22, 6.63], [8.58, 2.36, 0.81], [0.86, 10.01, 5.7], [7.96, 6.79, 0.82], [9.17, 3.6, 6.56], [8.45, 7.41, 8.7], [6.92, 9.28, 0.12], [4.56, 9.28, 1.18], [6.11, 2.36, 1.59], [6.48, 7.86, 4.81], [2.24, 8.19, 2.4]], "Si": [[8.57, 5.17, 6.71], [1.63, 5.07, 4.2], [10.04, 9.61, 6.66], [3.9, 1.6, 3.7], [10.05, 7.12, 8.22], [1.02, 3.98, 1.51], [8.18, 3.05, 9.82], [9.85, 1.37, 1.11], [4.97, 3.07, 6.11], [3.46, 5.35, 6.81], [0.5, 4.55, 9.4], [1.84, 0.81, 5.62], [2.88, 7.55, 3.76], [1.9, 1.38, 2.36], [3.65, 5.52, 1.94], [4.49, 2.76, 0.96], [8.53, 5.32, 1.32], [4.24, 8.17, 6.28], [6.5, 4.01, 1.55], [7.66, 9.09, 4.84], [3.28, 10.13, 8.04], [5.38, 9.23, 10.12]], "Zr": [[5.99, 5.91, 4.73], [0.29, 1.81, 8.33], [5.23, 8.93, 3.19], [7.9, 1.84, 6.66], [9.83, 6.88, 4.68], [7.44, 1.03, 3.19], [8.51, 8.86, 1.48], [7.01, 6.44, 9.39], [0.8, 7.05, 0.95]]}}, "density": {"method": "The volume that VASP's r²SCAN+rVV10 gave after the learned potential's quench.", "known_error": "It was 4% from the measured density (root mean square) in 45 oxide glasses and dense films.", "g_per_cm3": 3.67}, "thermal_conductivity": {"method": "Calculated by the harmonic theory of Allen and Feldman, in r²SCAN+rVV10 without spin, by our plane-wave PAW DFT code. That relaxed the cell's atoms again at its volume, to 0.003 eV/Å, and found its force constants by perturbation theory, at 500 eV and Γ. They were interpolated to 4×4×4 wavevectors, with the long-ranged forces of the Born charges. A mode's diffusivity sums its couplings to the others by the heat flux, and we gave that sum's delta function a Gaussian's standard deviation of 1.6 meV, which is four spacings of the lower half of the modes. The modes have Bose–Einstein statistics, and the structure is frozen at every temperature. Anharmonicity, the long free paths of sound waves, any electrons' heat and a film's interfaces are left out.", "known_error": "It usually reads low, and it failed its check on films. For about 55 bulk oxide glasses at room temperature, it gave a median 0.8 of the measured value, and 0.65 to 1.1 for eight in ten. About a quarter of those were measured as diffusivities, which we multiplied by our own heat capacities. For 19 oxide and nitride films the median was 0.8 too, but that range was 0.5 to 1.6, and it predicted the changes between one laboratory's films no better than assuming none. In–Zn and In–Ga–Zn oxides read 0.45 to 0.75, and no oxide of Hf or Zr could be checked. Other temperatures are nearly unchecked, and the cold values can be much lower still, as Si₃N₄'s was at 100 K.", "at_300_k_w_per_m_k": 1.06, "along_x_y_and_z_at_300_k_w_per_m_k": [1.05, 1.01, 1.12], "by_temperature_w_per_m_k": {"100 K": 0.436, "150 K": 0.664, "200 K": 0.836, "250 K": 0.965, "300 K": 1.06, "400 K": 1.19, "500 K": 1.27, "600 K": 1.32}}, "dielectric_response": {"method": "Perturbation theory in r²SCAN+rVV10 by our DFT code, on a shifted 2×2×2 mesh, with the ions' part from the harmonic modes at Γ. One soft mode can dominate that part in a cell.", "known_error": "These weren't themselves checked against measurements. In 356 oxide cells both constants were a median 2% above those of a method in VASP, whose static constant erred by about 25% against measured oxides. That one was 1.6 to 1.8 times too high for five of nine films with much La or Zr, and only 0.4 to 0.6 of the four highest measured constants, those of Nb₂O₅, SrTa₂O₆, LaLuO₃ and a bismuth borate.", "electronic_dielectric_constant": 4.08, "static_dielectric_constant": 12.3, "mean_born_charges_e": {"Al": 2.94, "N": -2.53, "O": -2.17, "Si": 3.35, "Zr": 4.64}}, "run_times": ["r²SCAN+rVV10 relaxation, perturbation theory with a field and Allen–Feldman sums in our DFT code (98 atoms): 281 s on 16 vCPUs (AMD EPYC)."]}